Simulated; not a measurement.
{"formula": "BaBr2", "space_group": "Pnma", "property": "relaxed structure and ground state", "method": {"name": "r²SCAN0", "program": "dft", "in_general": "The crystal is relaxed with density functional theory in a plane-wave PAW code, using r²SCAN0, a hybrid of r²SCAN with a quarter of exact exchange, with spin. DFT starts from a learned potential's guess (PET-MAD or PET-OMat) where that lies near the starting structure, and from the starting structure too where the guess goes far. A few collinear magnetic orders are tried wherever a moment survives, and the relaxation keeps the starting symmetry unless such an order lowers it. All this is at 0 K, for perfectly ordered crystals, without zero-point energy, spin–orbit coupling, a Hubbard U or long-range dispersion forces. Here r²SCAN relaxes each crystal first and searches its magnetic orders. r²SCAN0 then relaxes it again on a coarser k-mesh, and its energy is corrected to the usual mesh by the change that r²SCAN shows between the two. In HSE06, where we tested it, that leaves an error of about 2 meV per atom in an insulator, and up to 20 in a metal. Where both functionals give a crystal no moments and a gap of over 0.15 eV, and r²SCAN shows that the coarser mesh displaces its structure, that is corrected in the same way."}, "values": {"volume_Å3_per_atom": 34.36, "density_g_per_cm3": 4.79, "formation_energy_eV_per_atom": -2.663, "band_gap_eV": 6.44, "least_direct_gap_eV": 6.44, "magnetic_order": "none"}, "structure": {"cell": {"a": 8.31, "b": 4.983, "c": 9.959}, "sites": [["Ba", "4c", 0.2482, 0.25, 0.1169], ["Br", "4c", 0.0264, 0.25, 0.8317], ["Br", "4c", 0.1429, 0.25, 0.4294]], "relaxed_in": "r²SCAN0", "starting_structure": "a measured one from the Crystallography Open Database", "before_relaxation": {"space_group": "Pnma", "cell": {"a": 8.276, "b": 4.956, "c": 9.919}, "sites": [["Ba", "4c", 0.2447, 0.25, 0.1149], ["Br", "4c", 0.0284, 0.25, 0.8401], ["Br", "4c", 0.1422, 0.25, 0.4272]]}}, "measured": ["Measured at an unlisted temperature: a = 8.276 Å, b = 4.956 Å and c = 9.919 Å (Brackett et al., Journal of Physical Chemistry 67, 2132, 1963; COD 1527183). The relaxed volume is 1.4% larger. In the measured cell, the relaxed fractional coordinates put every atom within 0.09 Å of its measured place."], "notes_on_the_results": {"notes": ["Relaxed BaBr₂: space group Pnma, 12 atoms in the primitive cell, 34.36 Å³ per atom, 4.79 g/cm³", "Neighbours: Ba has 9 Br at 3.23 to 3.78 Å. Br1 has 5 Ba (1 at 3.39, 2 at 3.42 and 2 at 3.78 Å). Br2 has 4 Ba (1 at 3.23, 2 at 3.24 and 1 at 3.31 Å).", "Formation energy: −2.663 eV per atom, from bcc Ba (space group Im-3m) and solid Br₂ (space group Cmce).", "Magnetism: no moments.", "r²SCAN had relaxed the crystal to 34.57 Å³ per atom.", "Band gap (r²SCAN0): 6.44 eV, direct, at Γ. On this structure r²SCAN's gap is 4.80 eV, and direct."]}, "run_times": {"this_calculation": ["r²SCAN single point, 4 runs (12 atoms): from 3 s (8 k-points) to 12 s (24 k-points, spin-polarised) on 4 vCPUs (AMD EPYC), summing to 34 s.", "r²SCAN relaxation (12 atoms, 24 k-points, 4 steps): 16 s on 4 vCPUs (AMD EPYC).", "r²SCAN0 relaxation (12 atoms, 8 k-points, 3 steps): 58 s on 16 vCPUs (AMD EPYC).", "r²SCAN single point with band energies (12 atoms, 24 k-points, bands at 54 k-points): 5 s on 16 vCPUs (AMD EPYC).", "r²SCAN single point with band energies (12 atoms, 24 k-points, bands at 14 k-points): 8 s on 4 vCPUs (AMD EPYC).", "r²SCAN0 single point with band energies (12 atoms, 16 k-points, bands at 1 k-point): 49 s on 16 vCPUs (AMD EPYC).", "Together these used 34 vCPU-minutes."]}}